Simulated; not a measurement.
{"formula": "Mg4TeSe2S", "space_group": "P-4m2", "property": "point defect", "of": {"defect": "Tm on Mg's site", "site": ["Mg", "2g", 0, 0.5, 0.6077]}, "method": {"name": "HSE06 supercell at one k-point, with the atoms held where r²SCAN+rVV10 left them after a search in PBEsol, and corrected for its size, with the 4f electrons of Tm held in the core, as many as Tm³⁺ has", "program": "VASP 6.6.1, with our DFT code for the band gap and the permittivities, and pydefect 0.10.1 for the correction", "known_error": "This sort of defect wasn't checked systematically, but donors' levels deeper than 0.1 eV were 0.3 eV from measured ones on average, and anion vacancies' 0.5 eV; any level at which the 4f shell of Tm gains or loses an electron is missing, and so is any charge that needs one."}, "notes": ["Charges from +1 to −1 were calculated, in a supercell of 48 atoms whose images lie 9.5 Å apart. There, at one mean-value k-point, away from Γ, VASP relaxed twelve defect structures with PBEsol, and then, with r²SCAN+rVV10, the best at each charge that the defect held. A relaxation stops, often at its first step in the second functional, once it is predicted to gain under 4 meV more in the first or 8 meV in the second, and that gain is counted. One that runs out of steps may have up to 50 meV left. The size correction (after Kumagai and Oba) uses a static permittivity of 6.8 to 6.9 by axis. Of two sites it is on the one that is lowest at a charge of +1, by 0.12 eV in PBEsol. Its other charges were started only there, and on another site its levels may differ.", "The 4f electrons of Tm are held in the core, so any band edge, level or trapping that they would bring is left out.", "Only the nearest neighbours are listed, so longer bonds may be left out.", "The remaining notes are on the crystal's structure and ground state.", "The gap in r²SCAN+rVV10 is typically 20 to 30% too narrow, by our tests."], "caution": "Some of these results are doubtful; see the notes after them.", "structure": {"cell": {"a": 4.259, "c": 11.794}, "sites": [["Mg", "2g", 0, 0.5, 0.1467], ["Mg", "2g", 0, 0.5, 0.6077], ["Te", "1a", 0, 0, 0], ["Se", "2f", 0.5, 0.5, 0.2702], ["S", "1d", 0, 0, 0.5]], "relaxed_in": "r²SCAN+rVV10", "starting_structure": "a calculated one, made by putting other elements into a structure from the Materials Project or the Crystallography Open Database and relaxing it with the learned potential PET-OMat"}, "values": {"host_band_gap_eV": 2.86, "stable_charges": [1, 0], "further_charges_may_be_stable": true, "transition_levels": [{"charges": "+1/0", "above_valence_band_eV": null, "below_conduction_band_eV": null}]}, "ground_state": {"method": "r²SCAN+rVV10", "program": "our DFT code", "energy_above_hull_meV_per_atom": 48, "magnetic_order": "none"}, "notes_on_the_results": {"notes": ["VASP then ran HSE06 on four of the defect's structures and on the perfect cell, with the atoms held. Those are the states that were stable in r²SCAN or might become so, and the hybrid hasn't tested any other charge. The valence-band top is the perfect cell's highest level, moved by r²SCAN's step from its k-point to the true top, and the gap of 2.9 eV is HSE06's by our DFT code. These values leave out spin–orbit coupling, which narrows the ground state's gap by 0.05 eV.", "As the Fermi level rises through the gap, the defect's charge goes from +1 to 0. (+1/0) isn't settled: at a charge of 0, the study in r²SCAN, with self-interaction taken out, traps its electron, and the hybrid binds it less than that study does, and by under 0.6 eV if at all, on a structure from that study. Whatever that state's energy, the charges +1 and −1 cross 2.78 eV above the valence-band top and 0.08 eV below the conduction-band bottom, so the donor level is at least that deep. It isn't known whether the defect can turn negative.", "Counting from the valence-band top, the study from r²SCAN+rVV10's energies, in the same gap, has (+1/0) at 2.28 eV. That study's energy at a charge of 0 isn't plain r²SCAN's, whose self-interaction tends to spread a carrier. The trapped electron's energy is taken from its orbital, as calculated in the same structure without that carrier.", "At a charge of +1, it has 2 S at 2.57 Å and 2 Se at 2.67 Å, where Mg had 2 S at 2.48 Å and 2 Se at 2.57 Å.", "With self-interaction taken out, the study in r²SCAN traps an electron 0.58 eV from the conduction-band bottom, at a charge of 0. Methods can differ by half an eV or more on such a carrier, even on one structure.", "These further numbers aren't settled. A state at a charge of 0 isn't counted, since a carrier is bound less than in r²SCAN with its self-interaction taken out. If it is counted, then by HSE06's own states, at +1, 0 and −1, (+1/0) lies 0.26 eV below the conduction-band bottom.", "No starting structure put a second electron into the first one's distortion, so a state with two may lie lower than any here, which would deepen its level or add one.", "HSE06 often makes so wide a gap too narrow, by a few tenths of an eV or, in the widest, by over 2 eV, so levels may lie further from one edge or both than is given, and one just inside the true gap may be missed."]}, "run_times": {"this_property": ["Our DFT code, r²SCAN single point, 2 runs (8 atoms): 8 s (50 k-points) and 14 s (196 k-points) on 4 vCPUs (AMD EPYC).", "Our DFT code, r²SCAN single point with band energies, 2 runs (8 atoms, 50 k-points): 8 s (bands at 11 k-points) and 14 s (bands at 41 k-points) on 4 vCPUs (AMD EPYC).", "Our DFT code, HSE06 single point with band energies (8 atoms, 50 k-points, bands at 3 k-points): 52 s on 16 vCPUs (AMD EPYC).", "Our DFT code, r²SCAN single point with band energies (8 atoms, 147 k-points, bands at 4 k-points): 11 s on 4 vCPUs (AMD EPYC).", "Our DFT code, r²SCAN DFPT Γ-point phonons, permittivity and Born charges with their ground state (8 atoms, 100 k-points, further k-points of its own for the field's response): 35 s on 16 vCPUs (AMD EPYC).", "pydefect, finite-size charge corrections, 21 runs: 2 to 4 s each on 4 vCPUs, summing to 55 s.", "Its runs, timed or not, include those on the perfect crystal, and the semilocal search for the defect's structures."]}}